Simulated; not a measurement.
{"formula": "KMo3Se3", "space_group": "P6_3/m", "property": "phonon spectrum", "method": {"name": "harmonic phonons by finite displacements in r²SCAN", "program": "The DFT code for the forces and phonopy 4.13 for the interpolation, with our own scripts for the force constants and sums", "known_error": "Our tests against measurement had no spectrum whose electrons changed their state."}, "caution": "Some of these results are doubtful; see the notes after them.", "values": {"has_imaginary_modes": null, "highest_frequency_cm-1": null, "mean_frequency_cm-1": null, "zero_point_energy_meV_per_atom": null, "vibrational_entropy_J_per_K_mol_atoms": null, "isochoric_heat_capacity_J_per_K_mol_atoms": null}, "structure": {"cell": {"a": 9.191, "c": 4.49}, "sites": [["K", "2c", "1/3", "2/3", 0.25], ["Mo", "6h", 0.0315, 0.1788, 0.25], ["Se", "6h", 0.3581, 0.2943, 0.25]], "relaxed_in": "r²SCAN", "starting_structure": "a calculated one from the Materials Project"}, "ground_state": {"method": "r²SCAN", "program": "dft", "energy_above_hull_meV_per_atom": 0, "magnetic_order": "none"}, "notes_on_the_results": {"notes": ["The spectrum isn't settled, since in the runs for the forces the crystal didn't keep the energy or the gap with which it relaxed.", "So the following numbers, which the forces give all the same, don't count as values. They may be far off, and show neither that the crystal is stable nor that it would distort. They were found by frozen waves at 4 distinct wavevectors, interpolated by phonopy from a superlattice that is at least 8 Å across. The lowest mode is 366i cm⁻¹ at M.", "At Γ the 39 optical modes run from 361i to 300 cm⁻¹. The whole spectrum's top is 307 cm⁻¹.", "On the zone's boundary, where a wave doubles the cell, the lowest mode at each point is 366i cm⁻¹ at M, 83 cm⁻¹ at L and 85 cm⁻¹ at A.", "With every imaginary mode, which is 1.7% of all, taken as a real one of the same size, the sums over the zone give a mean frequency of 173 cm⁻¹, a zero-point energy of 32.1 meV per atom, and at 298 K an entropy of 33.3 and a heat capacity of 23.3 J/(K·mol of atoms).", "The remaining notes are on the crystal's structure and ground state.", "The ground state's bands, in r²SCAN, touch or overlap only slightly, and that functional can close a real gap."]}, "run_times": {"this_property": ["r²SCAN single point, 40 runs: from 22 s (14 atoms, 360 k-points) to 5.0 min (28 atoms, 180 k-points) on 16 vCPUs, summing to 2.4 h.", "phonopy, phonon spectrum and thermal properties from given force constants (14 atoms): 1 s on 4 vCPUs (AMD EPYC).", "Together these used 38 vCPU-hours."]}}